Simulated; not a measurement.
{"formula": "C2H4AgN5O5", "space_group": "Cc", "property": "band gap", "method": {"name": "HSE06, without phonons or spin–orbit coupling, but for the values that name the coupling", "program": "dft"}, "notes": ["The nitrate ion also absorbs light near 4.1 eV, by an excitation within the ion, which a band gap leaves out (in water at 303 nm: Holliman et al., 2017, Sci. Rep. 7, 11105).", "HSE06's band edges were sought on its k-mesh, at points where the ground state's bands lie at or near their edges, and where its own levels pointed to a narrower gap. So a place that symmetry doesn't fix is usually taken from those bands, and is only rough.", "Coordinates of k are in the reciprocal axes of the conventional cell."], "values": {"band_gap_eV": 4.59, "gap_type": "indirect", "valence_top_at": "near k = (0, 0.44, 0)", "conduction_bottom_at": "near k = (0.44, 0.01, 0.32)", "least_direct_gap_eV": 4.67, "least_direct_gap_at": "near k = (0.1, 0, −0.27)", "band_gap_with_spin_orbit_eV": 4.53}, "structure": {"cell": {"a": 9.92, "b": 12.401, "c": 5.358, "beta": 91.79}, "sites": [["Ag", "4a", -0.0053, 0.0867, -0.0057], ["C", "4a", 0.0799, 0.3245, 0.7015], ["C", "4a", 0.187, 0.3999, 0.3729], ["O", "4a", 0.0647, 0.2827, 0.9048], ["O", "4a", 0.101, 0.106, 0.506], ["O", "4a", 0.2229, 0.0389, 0.0064], ["O", "4a", 0.2763, 0.425, 0.2306], ["O", "4a", 0.3197, 0.1181, 0.5049], ["N", "4a", 0.051, 0.4166, 0.3408], ["N", "4a", 0.203, 0.3495, 0.6004], ["N", "4a", 0.215, 0.0631, 0.5066], ["N", "4a", 0.3277, 0.3315, 0.7167], ["N", "4a", 0.4849, 0.1423, 0.0272], ["H", "4a", 0.0094, 0.4049, 0.1661], ["H", "4a", 0.3234, 0.3582, 0.8969], ["H", "4a", 0.3456, 0.2505, 0.7129], ["H", "4a", 0.3961, 0.1085, 0.0815]], "relaxed_in": "r²SCAN+rVV10", "starting_structure": "a measured one from the Crystallography Open Database"}, "ground_state": {"method": "r²SCAN+rVV10", "program": "dft", "energy_above_hull_meV_per_atom": 408, "band_gap_eV": 3.2, "magnetic_order": "none"}, "notes_on_the_results": {"notes": ["The gap with spin–orbit coupling is HSE06's, less the 0.06 eV that the coupling takes from the gap in r²SCAN on this structure.", "The remaining notes are on the crystal's structure and ground state.", "Its volume ends 6% smaller than in the measured structure from which it began. The calculation leaves out thermal and zero-point expansion."], "on_the_method": {"known_error": "In our tests on crystals other than halides to which it gave 4 to 6 eV, HSE06 missed 14 measured band gaps by 0.4 eV on average, nearly always too narrow, and 28 edges of absorption by as much, either way."}}, "run_times": {"this_property": ["HSE06 single point with band energies (34 atoms, 16 k-points, bands at 4 k-points): 47 s on 16 vCPUs (AMD EPYC).", "r²SCAN single point (34 atoms, 30 k-points): 20 s on 4 vCPUs (AMD EPYC).", "r²SCAN single point (34 atoms, 120 k-points): 15 s on 16 vCPUs (AMD EPYC).", "r²SCAN single point with band energies, 3 runs (34 atoms, 30 k-points): from 17 s (bands at 54 k-points) to 22 s (bands at 17 k-points) on 16 vCPUs, summing to 59 s.", "r²SCAN+SOC single point with band energies (34 atoms, 30 k-points, with a search for the band edges over many further k-points): 99 s on 16 vCPUs (AMD EPYC).", "Together these used 60 vCPU-minutes.", "Of these, the runs added for a study of the band edges with spin–orbit coupling (methods run: r²SCAN, r²SCAN+SOC) used 47 vCPU-minutes.", "A calculation may also rest on runs that weren't added for it."]}}